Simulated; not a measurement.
{"formula": "KAgZrTe3", "space_group": "P2_1/m", "property": "orbital make-up of the electronic states", "method": {"name": "r²SCAN+rVV10, with Löwdin's projections of the states", "program": "our DFT code", "known_error": "In our tests on 61 crystals, our DFT code and VASP agreed within 0.05 eV on a centre and 1 point on a share nine times in ten, but another choice of orbitals often changes a share by 10 to 60% of itself, and typically moves a centre by 0.1 eV, or by 0.3 for an early metal's d and 0.7 for a metal's p."}, "notes": ["Our DFT code projects the states on free atoms' orbitals, made orthogonal by Löwdin's method, and our own script averages over energy, so counts and shares are approximate.", "A shell's centre is the mean energy of the middle 80% of its filled states, over all its element's atoms, and its marks are the means around their 10% and 90% points. Its count includes its share of the bonds, so a formally empty shell has one too.", "Energies are from the valence-band top, and states are counted down to −12 eV, or −17 for K 3p, Zr 4d, Te 5s and Te 5p. A shell may have gaps between its marks, so its centre is a mean and needn't be a level. Weight in a distant band can pull a mark far out, and the centre too.", "The shares of the highest filled and the lowest empty state are means over any states that are degenerate with them. Those within 0.3 eV can differ, since a flatter band nearby can outweigh that state.", "The rest of the states lies in shells that aren't named, such as most elements' outer s, or in no orbital, as between the atoms. Most metals' empty p shells aren't projected on, so their neighbours' counts and shares take in part of that weight.", "These states are calculated without spin–orbit coupling, which would split Te 5p, and could mix or swap the make-up of the band edges.", "The remaining notes are on the crystal's structure and ground state.", "The ground state's two gaps alone don't show whether spin–orbit coupling has inverted the bands.", "r²SCAN+rVV10 puts Cu's and Ag's filled d levels too high, so such a compound's gap is typically 0.6 to 1.1 eV too narrow, and can close.", "With spin–orbit coupling a gap in r²SCAN+rVV10 is usually too narrow, unless the bands are inverted, so it needn't be nearer the real one than the gap without."], "values": {"filled_shells": {"K 3p": {"electrons_per_atom": 6.0, "centre_eV": -14.44, "lower_mark_eV": -14.5, "upper_mark_eV": -14.4}, "Ag 4d": {"electrons_per_atom": 9.9, "centre_eV": -4.7, "lower_mark_eV": -5.4, "upper_mark_eV": -3.1}, "Zr 4d": {"electrons_per_atom": 2.8, "centre_eV": -2.83, "lower_mark_eV": null, "upper_mark_eV": -1.3}, "Te 5s": {"electrons_per_atom": 1.8, "centre_eV": -11.12, "lower_mark_eV": -11.6, "upper_mark_eV": -8.9}, "Te 5p": {"electrons_per_atom": 4.7, "centre_eV": -2.56, "lower_mark_eV": -4.6, "upper_mark_eV": -1.0}}, "shares_within_0.3_eV_of_the_valence_band_top_percent": {"Te 5p": 74, "Zr 4d": 15, "Ag 4d": 9, "the rest": 2}, "shares_within_0.3_eV_of_the_conduction_band_bottom_percent": {"Zr 4d": 78, "Te 5p": 11, "Te 5s": 1, "Ag 4d": 1, "the rest": 9}, "shares_of_the_highest_filled_state_percent": {"Te 5p": 74, "Zr 4d": 17, "Ag 4d": 8, "the rest": 1}, "shares_of_the_lowest_empty_state_percent": {"Zr 4d": 81, "Te 5p": 8, "Te 5s": 1, "the rest": 10}}, "structure": {"cell": {"a": 8.611, "b": 4.209, "c": 10.765, "beta": 109.82}, "sites": [["K", "2e", 0.2405, 0.25, 0.2052], ["Ag", "2e", 0.4255, 0.25, 0.8999], ["Zr", "2e", 0.803, 0.25, 0.3317], ["Te", "2e", 0.4184, 0.25, 0.6407], ["Te", "2e", 0.7739, 0.25, 0.0603], ["Te", "2e", 0.9424, 0.25, 0.6268]], "relaxed_in": "r²SCAN+rVV10", "starting_structure": "a calculated one, made by putting other elements into a structure from the Materials Project or the Crystallography Open Database and relaxing it with the learned potential PET-OMat"}, "ground_state": {"method": "r²SCAN+rVV10", "program": "our DFT code", "energy_above_hull_meV_per_atom": 0, "magnetic_order": "none"}, "notes_on_the_results": {"notes": ["Part of Zr 4d lies far down, among the s bands, which pull its lower mark down to −7.4 eV, so that isn't given as a value.", "The highest energy at which K 3p holds most of the states is −14.34 eV, and the next band begins 2.25 eV above that."]}, "run_times": {"this_property": ["Our DFT code, r²SCAN+rVV10 single point with density of states (12 atoms, 84 k-points, 546-point k-mesh for the density of states): 29 s on 16 vCPUs (AMD EPYC)."]}}